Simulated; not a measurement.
{"formula": "Ni3Rh3S8", "space_group": "R-3m", "property": "orbital make-up of the electronic states", "method": {"name": "r²SCAN, with Löwdin's projections of the states", "program": "our DFT code", "known_error": "In our tests on 61 crystals, our DFT code and VASP agreed within 0.05 eV on a centre and 1 point on a share nine times in ten, but another choice of orbitals often changes a share by 10 to 60% of itself, and typically moves a centre by 0.1 eV, or by 0.3 for an early metal's d and 0.7 for a metal's p."}, "notes": ["Our DFT code projects the states on free atoms' orbitals, made orthogonal by Löwdin's method, and our own script averages over energy, so counts and shares are approximate.", "A shell's centre is the mean energy of the middle 80% of its filled states, over all its element's atoms, and its marks are the means around their 10% and 90% points. Its count includes its share of the bonds, so a formally empty shell has one too.", "Energies are from the Fermi level, and states are counted down to −12 eV, or −17 for S 3p. A shell may have gaps between its marks, so its centre is a mean and needn't be a level. Weight in a distant band can pull a mark far out, and the centre too.", "Densities of states are of both spins, and are converged to about 5%, except beside narrow peaks and in dips. Those at the Fermi level are averaged over about 0.1 eV, so beside a steep edge they take in its tail.", "The rest of the states lies in shells that aren't named, such as most elements' outer s, or in no orbital, as between the atoms. Most metals' empty p shells aren't projected on, so their neighbours' counts and shares take in part of that weight.", "The remaining notes are on the crystal's structure and ground state.", "Without a U, r²SCAN can turn an insulating sulfide or selenide with moments into a metal, as r²SCAN did GaV₄S₈ in our tests, though most such metals had no gap in HSE06 either."], "caution": "The crystal's structure or ground state is in some doubt; see the notes after the results.", "structure": {"cell": {"a": 6.834, "c": 16.586}, "sites": [["Ni", "3a", 0, 0, 0], ["Ni", "6c", 0, 0, 0.3758], ["Rh", "9d", 0.5, 0, 0.5], ["S", "6c", 0, 0, 0.2438], ["S", "18h", 0.1579, 0.8421, 0.0837]], "relaxed_in": "r²SCAN", "starting_structure": "a calculated one from the Alexandria database"}, "values": {"filled_shells": {"Ni 3d": {"electrons_per_atom": 8.6, "centre_eV": -2.31, "lower_mark_eV": -4.7, "upper_mark_eV": -0.8}, "Rh 4d": {"electrons_per_atom": 7.8, "centre_eV": -3.06, "lower_mark_eV": -5.8, "upper_mark_eV": -1.0}, "S 3p": {"electrons_per_atom": 4.5, "centre_eV": -4.29, "lower_mark_eV": -6.4, "upper_mark_eV": -1.1}}, "states_at_the_fermi_level_per_eV_per_atom": 0.5, "mean_states_per_eV_per_atom_in_ranges_from_the_fermi_level": {"−1.5 to 0 eV": 0.78, "−0.3 to 0 eV": 0.51, "0 to 0.3 eV": 0.5, "0 to 1.5 eV": 0.38}, "shares_at_the_fermi_level_percent": {"S 3p": 45, "Ni 3d": 33, "Rh 4d": 17, "the rest": 5}, "states_at_the_fermi_level_per_eV_per_atom_of_its_element": {"Ni 3d": 0.76, "Rh 4d": 0.4, "S 3p": 0.39}}, "ground_state": {"method": "r²SCAN", "program": "our DFT code", "energy_above_hull_meV_per_atom": 0, "magnetic_order": "antiferromagnetic"}, "notes_on_the_results": {"notes": ["Within 1.5 eV of the Fermi level the density of states, per eV and atom and averaged over about 0.1 eV, is highest (1.32) at the lower end of that range. Within 1.5 eV of the Fermi level it is lowest (0.16) at +1.05 eV.", "The remaining notes are on the crystal's structure and ground state.", "DFT often gives a metal weak moments that the real one lacks, so this one's may not be real."]}, "run_times": {"this_property": ["Our DFT code, r²SCAN single point with density of states (28 atoms, 6×6×6 k-mesh, 11×11×11 k-mesh for the density of states, spin-polarised): 2.1 min on 16 vCPUs (AMD EPYC)."]}}